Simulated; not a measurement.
{"formula": "SrHfN2", "space_group": "R-3m", "property": "point defect", "of": {"defect": "Al on Hf's site"}, "method": {"name": "r²SCAN supercell at one k-point, searched from several starting structures in PBEsol, corrected for its size, and set against HSE06's band edges", "program": "VASP 6.6.1, with our DFT code for the band edges and the permittivity, and pydefect 0.10.1 for the correction", "known_error": "Twenty-four acceptors' levels were 0.26 eV from measured ones on average, and mostly too deep; formation energies were 0.5 eV off for Schottky and Frenkel pairs, nearly all in halides, and a like calculation of neutral oxygen vacancies was 0.8 eV off."}, "notes": ["Charges from +3 to −1 were calculated, in a supercell of 64 atoms whose images lie 9.7 Å apart. There, at one mean-value k-point, away from Γ, VASP relaxed 17 defect structures with PBEsol, and then, with r²SCAN, the best at each charge that the defect held. A relaxation stops, often at its first step in the second functional, once it is predicted to gain under 4 meV more in the first or 8 meV in the second, and that gain is counted. One that runs out of steps may have up to 50 meV left. The size correction (after Kumagai and Oba) uses a static permittivity of 39 to 143 by axis.", "N₂ is taken as no richer than at 1000 K and 1 bar, and all else is at 0 K.", "This Al has no valence electron left to give once the defect's charge is −1, so at +3 the further holes are on the host's atoms. Only the nearest neighbours are listed, so longer bonds may be left out.", "The remaining notes are on the crystal's structure and ground state.", "A real form can lie above another if it is made at high pressure or temperature. DFT can also misrank two forms, as r²SCAN puts rutile above anatase, and hcp Co above bcc."], "caution": "The crystal's structure or ground state is in some doubt; see the notes after the results.", "structure": {"cell": {"a": 3.341, "c": 17.712}, "sites": [["Sr", "3a", 0, 0, 0], ["Hf", "3b", 0, 0, 0.5], ["N", "6c", 0, 0, 0.2328]], "relaxed_in": "r²SCAN", "starting_structure": "a calculated one from the Materials Project"}, "values": {"host_band_gap_eV": 1.19, "stable_charges": [3, -1], "transition_levels": [{"charges": "+3/-1", "above_valence_band_eV": 0.42, "below_conduction_band_eV": 0.77}], "formation_energy_with_fermi_level_at_valence_band_top_eV": {"+3": 1.96, "+2": 2.57, "+1": 3.7, "-1": 3.65}, "formation_energy_with_fermi_level_in_mid_gap_eV": 3.06, "growth_for_these_energies": {"favours_the_defect": "most", "chemical_potentials_from_elements_at_0_K_eV": {"Al": -2.23, "Hf": -3.55}, "in_equilibrium_with": ["N₂ gas at 1000 K and 1 bar", "solid Sr₃Al₃N₅ from the Materials Project"]}}, "ground_state": {"method": "r²SCAN", "program": "our DFT code", "energy_above_hull_meV_per_atom": 17, "magnetic_order": "none"}, "notes_on_the_results": {"notes": ["Aligned by the mean electrostatic potential, HSE06's valence-band top lies 0.45 eV below r²SCAN's, and its conduction-band bottom 0.09 eV above r²SCAN's, whose gap is 0.65 eV with the supercell's settings. These values leave out spin–orbit coupling, which narrows the ground state's gap by 0.04 eV. Unless it is said below, a deep level stays put while those edges move, so its depth changes by that edge's shift.", "The level (+3/−1) takes more than one electron at once (negative U), and there the charge +2 lies 0.19 eV higher, +1 lies 0.90 eV higher and 0 lies 0.42 eV higher by a hydrogen-like estimate.", "At a charge of −1, it has 3 N at 2.01 to 2.05 Å, where Hf had 6 N at 2.26 Å (of which 3 N are now 2.50 to 2.62 Å away), and lies 0.3 Å off the site. At a charge of +3, it has 4 N at 1.89 to 1.96 Å, where Hf had 6 N at 2.26 Å (of which 2 N are now 2.82 Å away), and lies 0.6 Å off the site, and one N atom has moved 1.9 Å off its site, and two N have formed a bond of 1.31 Å.", "The remaining notes are on the crystal's structure and ground state.", "The crystal lies 17 meV per atom above another structure of this formula, one from the Materials Project in space group P4/nmm.", "At its size, the gap in r²SCAN is typically 20 to 40% too narrow, by our tests, and can be under half the real one."]}, "run_times": {"this_property": ["Our DFT code, r²SCAN single point (4 atoms, 196 k-points): 7 s on 4 vCPUs (Intel Xeon).", "Our DFT code, HSE06 single point (4 atoms, 256 k-points): 21 s on 16 vCPUs (AMD EPYC).", "Our DFT code, r²SCAN single point with band energies (4 atoms, 432 k-points, bands at 4 k-points): 10 s on 4 vCPUs (Intel Xeon).", "Our DFT code, r²SCAN DFPT Γ-point phonons, permittivity and Born charges with their ground state (4 atoms, 400 k-points, 1,350-point k-mesh for the density and further k-points of its own for the field's response): 3.5 min on 4 vCPUs (AMD EPYC).", "pydefect, finite-size charge corrections, 26 runs: 1 to 5 s each on 4 vCPUs, summing to 72 s.", "Its runs, timed or not, include those on the perfect crystal, and any on an element, but not those behind its hull of competing phases."]}}